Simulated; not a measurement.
{"film": "amorphous In–Ga–Zn oxide (In:Ga:Zn = 2:1:2)", "defect": "one added Cl", "series": "Added Cl atoms in amorphous In–Ga–Zn oxide (In:Ga:Zn = 2:1:2), from site to site", "method": "Plane-wave PAW DFT in our DFT code, at the one k-point (¼, ¼, ¼) and at the film's own fixed lattice. r²SCAN found the structures, with the middle of a smooth cutoff at 330 eV in the searches and then at 540 eV. HSE06, DD-PBE0 and HISS are single points at those structures, at 510 eV. DD-PBE0 has 1/ε∞ = 0.265 of exact exchange, by the film's calculated ε∞, and HISS is a double range-separated hybrid. An even number of electrons was relaxed without spin, and then tested for a lower magnetic state in r²SCAN, but not in the hybrids. \"HSE06, relaxed\" is no single point, but has each structure converged again in HSE06. At each charge DFT relaxed starting structures about the site. Where a first round of those gave a form of the wanted sort, with an even number of electrons, a learned potential proposed more. The lowest form of that sort was taken, which needn't be the lowest in the cell. Where hops were searched, it then settled, step by step, into any lower minimum that it reaches with its charge kept, either over less than 0.2 eV or, if that minimum is no hop away, by a way no higher than its lowest hop. The film wasn't annealed about it. Only the ion Cl⁻ was searched, between the film's atoms or in the place of an O that it pushes out. The first starts lay within about 3.5 Å of the chosen O, and were followed wherever they relaxed to. A formation energy has the Fermi level at the same method's conduction edge, counts Cl from ½Cl₂ at rest, and has Kumagai and Oba's correction for a charge's images. The edges are from a 2×2×2 mesh through Γ. Electrons that spread over more than a quarter of the atoms are the band's, and give no value. Atoms' charges and spins, lengths and harmonic wavenumbers are r²SCAN's, the last with all but the defect's own atoms held. A free energy adds the ideal gases, those atoms' modes and an O₂'s spin states, less the chosen O's three modes for each O of the film that those atoms include or replace, and no other change in the film's vibrations or edges. To see whether the glass itself had relaxed, each of r²SCAN's forms was undone and relaxed, which can miss a gain. A form one hop away wasn't, and may include one. It's the end of a hop that was recorded, and others may end lower. In, Ga and Zn count as bonded to O, F or N within 2.65, 2.35 and 2.5 Å, and to Cl within 0.35 more. Two anions are bonded within 2.1 Å, or 2.3 with Cl. A metal's count of O leaves out an added O₂. Its bond to O is broken or made if it passes that length by 0.15 Å on both sides. Coordinates are in Å from the middle of the defect's anions, or from the O that has most of a lone hole, as are a form's distances to the chosen site and to other forms. The film's change leaves out any atom that is added or taken out, with its bonds.", "film's_making": "The film is modelled by 7 cubic, periodic and stoichiometric cells of 161 atoms, with no surface and no hydrogen of their own. A learned potential cooled each from a melt, at 10 K/ps from 1,900 to 700 K, at no pressure. 1 more of this film's cells was dropped for beginning to crystallise. r²SCAN relaxed the cells to zero pressure, though a cube keeps a shear stress of about 1 GPa, and aged them: it put a vacancy (neutral, and +2) or a proton at each O, or a hydride beside each metal atom, relaxed, undid that and relaxed again, and kept any form that was over 0.04 eV lower with no O–O or metal–metal bond. A wider search can still find lower ones. A sputtered or ALD film isn't made so, and its structure may differ.", "known_errors": "At 30 sites of ten such defects in three compositions, r²SCAN's search was repeated with up to twice the starts and other random shakes. Of their 55 forms, 51 kept their energy within 0.05 eV. The other four differed by 0.3 to 0.5 eV (20 to 35% of r²SCAN's mean gap), two each way, so a search can miss a lower form. In cells four times as large, relaxed again in r²SCAN at the lower cutoff and with no new search, 55 formation energies moved by 0.13 eV, and 39 levels by 0.12 (root mean squares; both about 9% of that gap). Those of charged added O, of two holes and of two trapped electrons moved by up to 0.5. At the same structures, 16 r²SCAN levels differed in VASP by 0.04 eV, and 47 formation energies by 0.08 (root mean squares; 3 and 6% of that gap).", "lab_check": "No energy or level of this defect in an amorphous film was compared with a measurement, so those and their trends with composition are unchecked. In crystals, the enthalpies of making ZnCl₂, GaCl₃ and InCl₃ from their metals' oxides and Cl₂, with O₂ given off, were compared with measured ones, at 298 K and with r²SCAN's harmonic modes. HSE06's were 0.06 eV off for each Cl (a root mean square; 25% of these small enthalpies), within our bar of 0.2 eV, r²SCAN's 28%, DD-PBE0's 24% and HISS's 9%. HSE06's changes between metals were off by 12% of the measured changes, within our bar of 50%. None has dispersion, which would lower these open crystals, so errors may cancel there. HSE06's gap of amorphous InGaZnO₄ is 21% under measured ones, and DD-PBE0's and HISS's are 8 to 9% over.", "cell": {"atoms": "In28 Ga14 Zn28 O91", "side_Å": 12.76, "film's_density_g/cm³": 6.03}, "site": "cell 5, site 157, an O that was chosen at random, apart from its cell's others", "cell's_gap_eV": {"r²SCAN": 1.16, "HSE06": 2.26, "DD-PBE0": 3.1, "HISS": 3.17, "HSE06, relaxed": 2.3}, "calculated_static_permittivity_in_the_correction": 13.2, "charges": [{"charge": "−1", "starting_structures": "45", "it_is": "a chloride ion", "its_anions": [{"atom": "Cl", "its_metals_(and_how_many_O_each_has)": "Zn at 2.57 Å (5 O), Ga at 2.60 Å (5 O), Zn at 2.63 Å (4 O), In at 2.66 Å (5 O), In at 2.98 Å (4 O)", "Bader_charge_e": -0.7}], "from_the_chosen_site_Å": 3.12, "film's_change": {"furthest_move": "O by 2.20 Å", "move_over_0.5_Å": "5 O and 1 Zn", "bonds_broken": "2 In–O, 1 Ga–O and 1 Zn–O", "bonds_made": "2 In–O, 2 Ga–O and 2 Zn–O"}, "atoms_within_3.5_Å_xyz": "Cl 0.00 0.00 0.00; Zn -1.92 0.53 1.63; Ga 0.90 2.30 0.82; Zn 1.62 -2.05 -0.31; In -1.18 1.47 -1.88; O 0.82 -2.25 1.48; O 2.47 1.65 -0.06; In -1.16 -2.47 1.20; O 0.08 2.91 -0.81; O -0.62 2.26 1.93; O 1.02 -1.91 -2.14; O -2.71 1.41 -0.36; O -2.22 -0.47 -2.14; O -2.72 -1.17 0.99; Zn -0.85 -2.08 -2.40; Zn 2.97 0.40 1.47; O 3.19 -1.04 0.17; Ga -3.34 -0.46 -0.60; O 1.84 1.54 2.53", "its_own_atoms'_wavenumbers_cm⁻¹": [256, 204, 176], "formation_energy_eV": {"r²SCAN": -0.5, "HSE06": -0.39, "DD-PBE0": -0.8, "HISS": -0.96, "HSE06, relaxed": -0.43}, "of_which_the_images'_correction_in_r²SCAN_eV": 0.12, "to_add_for_a_free_energy_eV": {"against": "1 bar of Cl₂"}}], "notes": ["At charge −1, this is the form into which it settled while its hops were searched, 0.02 eV under the first search's lowest in r²SCAN."], "note_on_the_runs": "A run of rough relaxations has up to four, with the time of all and the steps of the longest.", "run_times": ["rough r²SCAN relaxations of a search, in our DFT code, 16 runs (161 to 162 atoms): 155 to 2,053 s each on 4 vCPUs (AMD EPYC, AMD EPYC 9755, Intel Xeon).", "relaxations with a learned potential, and not DFT (162 atoms): 5 s on one shared H100.", "r²SCAN relaxation and single point, in our DFT code, 3 runs (161 to 162 atoms): 204 to 346 s each on 8 vCPUs (AMD EPYC, Intel Xeon).", "single points in HSE06, DD-PBE0, HISS, with the search for lower states, in our DFT code, 2 runs (162 atoms): 41 to 45 s each on one H100.", "HSE06 relaxation and single point, in our DFT code, 2 runs (162 atoms): 22 to 24 s each on one H100.", "r²SCAN force constants by finite differences, in our DFT code, 3 runs (161 to 162 atoms): 249 to 590 s each on 8 vCPUs (AMD EPYC, Intel Xeon).", "the molecule Cl₂ in each method, with its modes, in our DFT code (2 atoms): 120 s on 8 vCPUs (AMD EPYC).", "rough r²SCAN relaxations of a search, in our DFT code (161 atoms): 73 s on 8 vCPUs (AMD EPYC).", "single points in HSE06, DD-PBE0, HISS, with the search for lower states, in our DFT code (161 atoms): 45 s on one H200.", "HSE06 relaxation and single point, in our DFT code (161 atoms): 20 s on one H200.", "single points in r²SCAN, HSE06, DD-PBE0, HISS, with the search for lower states, in our DFT code (161 atoms): 113 s on one H200.", "single points in HSE06, with the search for lower states, in our DFT code (161 atoms): 37 s on one H200."]}